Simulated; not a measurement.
{"formula": "YInO3", "space_group": "P6_3cm", "property": "relaxed structure and ground state", "method": {"name": "PBE", "program": "dft", "in_general": "The crystal is relaxed with density functional theory in a plane-wave PAW code, using PBE, a GGA functional, with spin. DFT starts from a learned potential's guess (PET-MAD or PET-OMat) where that lies near the starting structure, and from the starting structure too where the guess goes far. A few collinear magnetic orders are tried wherever a moment survives, and the relaxation keeps the starting symmetry unless such an order lowers it. All this is at 0 K, for perfectly ordered crystals, without zero-point energy, spin–orbit coupling, a Hubbard U or long-range dispersion forces."}, "structure": {"cell": {"a": 6.345, "c": 12.361}, "sites": [["Y", "2a", 0, 0, 0], ["Y", "4b", "1/3", "2/3", 0.035], ["In", "6c", 0.3335, 0, 0.2697], ["O", "2a", 0, 0, 0.3032], ["O", "4b", "1/3", "2/3", 0.2399], ["O", "6c", 0.306, 0, 0.0977], ["O", "6c", 0.3625, 0, 0.4397]], "relaxed_in": "PBE", "starting_structure": "a measured one from the Crystallography Open Database", "before_relaxation": {"space_group": "P6_3cm", "cell": {"a": 6.26, "c": 12.249}, "sites": [["Y", "2a", 0, 0, 0], ["Y", "4b", "1/3", "2/3", 0.0312], ["In", "6c", 0.334, 0, 0.2664], ["O", "2a", 0, 0, 0.2803], ["O", "4b", "1/3", "2/3", 0.2344], ["O", "6c", 0.309, 0, 0.0966], ["O", "6c", 0.3679, 0, 0.4361]]}}, "values": {"volume_Å3_per_atom": 14.37, "density_g_per_cm3": 5.82, "formation_energy_eV_per_atom": -2.561, "band_gap_eV": 2.08, "least_direct_gap_eV": 2.24, "magnetic_order": "none"}, "measured": ["Measured at an unlisted temperature: a = 6.260 Å and c = 12.249 Å (Pistorius and Kruger, Journal of Inorganic and Nuclear Chemistry 38, 1471, 1976; COD 4031663). The relaxed volume is 3.7% larger. In the measured cell, the relaxed fractional coordinates put every atom within 0.23 Å of its measured place."], "notes_on_the_results": {"notes": ["Relaxed YInO₃: space group P6_3cm, 30 atoms in the primitive cell, 14.37 Å³ per atom, 5.82 g/cm³", "Neighbours: Y1 and Y2 have 7 O at 2.29 to 2.53 Å. In has 5 O at 2.11 to 2.16 Å [InO₅ trigonal bipyramid]. O1 and O2 have 3 In at 2.15 to 2.16 Å and 1 Y at 2.43 to 2.53 Å. O3 and O4 have 1 In at 2.11 to 2.13 Å and 3 Y at 2.29 to 2.42 Å. The shortest Y–In distance is 3.55 Å, In–In 3.66 Å and Y–Y 3.66 Å.", "DFT ends in this structure both from the starting structure and from a learned potential's guess.", "Formation energy: −2.561 eV per atom, from hcp Y (space group P6_3/mmc), tetragonal In (space group I4/mmm) and O₂ molecules.", "Magnetism: no moments survive from a start with parallel spins.", "Band gap (PBE): 2.08 eV, indirect, from a point near k = (0.38, 0, 0) to Γ. The least direct gap is 2.24 eV, at Γ. Here k is in the reciprocal axes of the conventional cell."]}, "run_times": {"this_calculation": ["PBE single point, 3 runs (30 atoms): from 21 s (108 k-points) to 24 s (32 k-points, spin-polarised) on 4 vCPUs (AMD EPYC), summing to 69 s.", "PBE relaxation, 2 runs (30 atoms, 32 k-points): 37 s (6 steps) and 42 s (5 steps) on 4 vCPUs.", "PBE single point with band energies (30 atoms, 32 k-points, bands at 40 k-points): 24 s on 16 vCPUs (Intel Xeon).", "PBE single point with band energies (30 atoms, 32 k-points, bands at 13 k-points): 15 s on 4 vCPUs (AMD EPYC).", "Together these used 17 vCPU-minutes."]}}